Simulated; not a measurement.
{"formula": "NiGa", "space_group": "Pm-3m", "property": "relaxed structure and ground state", "method": {"name": "PBEsol", "program": "VASP 6.6.1", "in_general": "The crystal is relaxed with density functional theory in VASP, a plane-wave PAW code, using PBEsol, a GGA functional, with spin. DFT starts from a learned potential's guess (PET-MAD or PET-OMat) where that lies near the starting structure, and from the starting structure too where the guess goes far. A few collinear magnetic orders are tried wherever a moment survives, and the relaxation keeps the starting symmetry unless such an order lowers it. All this is at 0 K, for perfectly ordered crystals, without zero-point energy, spin–orbit coupling, a Hubbard U or long-range dispersion forces. VASP gives the energies, forces and stresses, and our own optimiser moves the atoms and the cell, with the stress corrected for the finite cutoff."}, "values": {"volume_Å3_per_atom": 11.89, "density_g_per_cm3": 8.97, "formation_energy_eV_per_atom": -0.408, "band_gap_eV": 0.0, "magnetic_order": "none"}, "structure": {"cell": {"a": 2.875}, "sites": [["Ni", "1a", 0, 0, 0], ["Ga", "1b", 0.5, 0.5, 0.5]], "relaxed_in": "PBEsol", "starting_structure": "a measured one from the Crystallography Open Database", "before_relaxation": {"space_group": "Pm-3m", "cell": {"a": 2.886}, "sites": [["Ni", "1a", 0, 0, 0], ["Ga", "1b", 0.5, 0.5, 0.5]]}}, "measured": ["Measured at an unlisted temperature: a = 2.886 Å (Guérin and Guivarc’h, Journal of Applied Physics 66, 2122, 1989; COD 1523760). The relaxed volume is 1.1% smaller."], "notes_on_the_results": {"notes": ["Relaxed NiGa: space group Pm-3m, 2 atoms in the primitive cell, 11.89 Å³ per atom, 8.97 g/cm³", "Neighbours: Ni has 8 Ga at 2.49 Å and 6 Ni at 2.88 Å. Ga has 8 Ni at 2.49 Å and 6 Ga at 2.88 Å.", "Formation energy: −0.408 eV per atom, from ferromagnetic fcc Ni (space group Fm-3m) and α-Ga (space group Cmce).", "Magnetism: no moments. No lower state came from starting with parallel spins.", "Band gap (PBEsol): none, so it is a metal. The density of states at the Fermi level, averaged over about 0.1 eV, is 0.42 per eV per atom."]}, "run_times": {"this_calculation": ["VASP, PBEsol single point, 3 runs (2 atoms, light settings): from 7 s (13×13×13 k-mesh) to 16 s (13×13×13 k-mesh, spin-polarised) on 16 vCPUs (AMD EPYC), summing to 37 s.", "The learned potential PET-OMat, finite-difference Hessian to precondition DFT's relaxation, 2 runs (2 atoms): 10 to 11 s each on 4 vCPUs (AMD EPYC).", "VASP, PBEsol relaxation, 2 runs (2 atoms, 3 steps): 20 s (2,048 k-points) and 31 s (4,394 k-points) on 16 vCPUs (AMD EPYC).", "VASP, PBEsol single point with band energies (2 atoms, 2,048 k-points, bands at 176 k-points): 14 s on 16 vCPUs (AMD EPYC).", "Together these used 29 vCPU-minutes."]}}